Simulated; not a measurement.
{"series": "Ions by the loss of OiPr from Sn(OiPr)X3, in the gas", "what_changes": "the ligand X", "about": "These values are gathered from the members' own records, and the series may have further members that aren't given here. A pair of members is compared in the methods that have both. The methods disagree on it if two put it in opposite orders, each by more than any stated margin, and it's otherwise too close to tell if one is within that margin. Signs are counted likewise. A percentage is null where the mean size is within the margin. Agreement between methods doesn't show that they're right.", "quantities": [{"quantity": "the threshold at 0 K of dissociative attachment, with the electron on what is lost, in eV", "methods_and_checks": ["A threshold is the least energy that an electron has to bring for the parts at rest, with no barrier or resonance calculated, and a negative one means that the step gives out energy. Single points in PySCF, in a triple-zeta basis with diffuse functions (quadruple zeta for CCSD(T)), on ωB97X-D3(BJ) structures, with a shared spin–orbit shift and, unless the value is vertical, zero-point energy. A member may never have been made. Each ion has the lowest form that any start reached. Other isomers weren't searched for, and may lie lower. Thresholds of attachment aren't checked against measurements."], "members": [{"member": "e⁻ + SnH3(OiPr) → SnH3 + OiPr⁻ (X = H)", "ωB97M-V": 1.57, "PBE0-D3(BJ)": 1.52, "r²SCAN-D4": 1.43, "B2GP-PLYP-D3(BJ)": 1.62, "CCSD(T)": 1.62}, {"member": "e⁻ + SnMe3(OiPr) → SnMe3 + OiPr⁻ (X = Me)", "ωB97M-V": 1.85, "PBE0-D3(BJ)": 1.76, "r²SCAN-D4": 1.67, "B2GP-PLYP-D3(BJ)": 1.86}, {"member": "e⁻ + SnCl3(OiPr) → SnCl3 + OiPr⁻ (X = Cl)", "ωB97M-V": 1.42, "PBE0-D3(BJ)": 1.33, "r²SCAN-D4": 1.25, "B2GP-PLYP-D3(BJ)": 1.45}], "agreement": {"margin": 0.05, "all methods": {"on_each_member's_sign": {"agree": 3, "disagree": 0}, "on_each_pair's_order": {"agree": 3, "disagree": 0}}, "PBE0-D3(BJ) against ωB97M-V": {"on_each_member's_sign": {"agree": 3, "disagree": 0}, "on_each_pair's_order": {"agree": 3, "disagree": 0}, "mean_difference": -0.0767, "mean_absolute_difference_as_percent_of_the_mean_size": 4.8, "mean_absolute_difference_in_changes_between_members_as_percent_of_their_mean_size": 9.3}, "r²SCAN-D4 against ωB97M-V": {"on_each_member's_sign": {"agree": 3, "disagree": 0}, "on_each_pair's_order": {"agree": 3, "disagree": 0}, "mean_difference": -0.163, "mean_absolute_difference_as_percent_of_the_mean_size": 10.1, "mean_absolute_difference_in_changes_between_members_as_percent_of_their_mean_size": 9.3}, "B2GP-PLYP-D3(BJ) against ωB97M-V": {"on_each_member's_sign": {"agree": 3, "disagree": 0}, "on_each_pair's_order": {"agree": 3, "disagree": 0}, "mean_difference": 0.03, "mean_absolute_difference_as_percent_of_the_mean_size": 1.9, "mean_absolute_difference_in_changes_between_members_as_percent_of_their_mean_size": 9.3}}}, {"quantity": "the threshold at 0 K of dissociative ionisation, in eV", "methods_and_checks": ["A threshold is the least energy that an electron has to bring for the parts at rest, with no barrier or resonance calculated, and a negative one means that the step gives out energy. Single points in PySCF, in a triple-zeta basis with diffuse functions (quadruple zeta for CCSD(T)), on ωB97X-D3(BJ) structures, with a shared spin–orbit shift and, unless the value is vertical, zero-point energy. A member may never have been made. Each ion has the lowest form that any start reached. Other isomers weren't searched for, and may lie lower. The check that follows covers only the members that are marked as within it. On 16 measured thresholds of dissociative ionisation (of halomethanes, three hydrides and three carbonyls), ωB97M-V is off by a mean of 0.25 eV (2.1%), which passes the limit of 3% that was set beforehand, as do its trends."], "members": [{"member": "e⁻ + SnH3(OiPr) → SnH3⁺ + OiPr + 2 e⁻ (X = H)", "ωB97M-V": 10.86, "PBE0-D3(BJ)": 10.78, "r²SCAN-D4": 10.85, "B2GP-PLYP-D3(BJ)": 10.96, "CCSD(T)": 11.07}, {"member": "e⁻ + SnMe3(OiPr) → SnMe3⁺ + OiPr + 2 e⁻ (X = Me)", "ωB97M-V": 9.87, "PBE0-D3(BJ)": 9.68, "r²SCAN-D4": 9.74, "B2GP-PLYP-D3(BJ)": 9.93}, {"member": "e⁻ + SnCl3(OiPr) → SnCl3⁺ + OiPr + 2 e⁻ (X = Cl)", "ωB97M-V": 11.82, "PBE0-D3(BJ)": 11.65, "r²SCAN-D4": 11.69, "B2GP-PLYP-D3(BJ)": 11.9}], "agreement": {"margin": 0.05, "all methods": {"on_each_member's_sign": {"agree": 3, "disagree": 0}, "on_each_pair's_order": {"agree": 3, "disagree": 0}}, "PBE0-D3(BJ) against ωB97M-V": {"on_each_member's_sign": {"agree": 3, "disagree": 0}, "on_each_pair's_order": {"agree": 3, "disagree": 0}, "mean_difference": -0.147, "mean_absolute_difference_as_percent_of_the_mean_size": 1.4, "mean_absolute_difference_in_changes_between_members_as_percent_of_their_mean_size": 5.6}, "r²SCAN-D4 against ωB97M-V": {"on_each_member's_sign": {"agree": 3, "disagree": 0}, "on_each_pair's_order": {"agree": 3, "disagree": 0}, "mean_difference": -0.09, "mean_absolute_difference_as_percent_of_the_mean_size": 0.8, "mean_absolute_difference_in_changes_between_members_as_percent_of_their_mean_size": 6.2}, "B2GP-PLYP-D3(BJ) against ωB97M-V": {"on_each_member's_sign": {"agree": 3, "disagree": 0}, "on_each_pair's_order": {"agree": 3, "disagree": 0}, "mean_difference": 0.08, "mean_absolute_difference_as_percent_of_the_mean_size": 0.7, "mean_absolute_difference_in_changes_between_members_as_percent_of_their_mean_size": 2.1}}}, {"quantity": "the threshold at 0 K of dissociative attachment, with the electron on what remains, in eV", "methods_and_checks": ["A threshold is the least energy that an electron has to bring for the parts at rest, with no barrier or resonance calculated, and a negative one means that the step gives out energy. Single points in PySCF, in a triple-zeta basis with diffuse functions (quadruple zeta for CCSD(T)), on ωB97X-D3(BJ) structures, with a shared spin–orbit shift and, unless the value is vertical, zero-point energy. A member may never have been made. Each ion has the lowest form that any start reached. Other isomers weren't searched for, and may lie lower. Thresholds of attachment aren't checked against measurements."], "members": [{"member": "e⁻ + SnH3(OiPr) → SnH3⁻ + OiPr (X = H)", "ωB97M-V": 1.44, "PBE0-D3(BJ)": 1.32, "r²SCAN-D4": 1.26, "B2GP-PLYP-D3(BJ)": 1.58, "CCSD(T)": 1.56}, {"member": "e⁻ + SnMe3(OiPr) → SnMe3⁻ + OiPr (X = Me)", "ωB97M-V": 2.01, "PBE0-D3(BJ)": 1.92, "r²SCAN-D4": 1.83, "B2GP-PLYP-D3(BJ)": 2.07}, {"member": "e⁻ + SnCl3(OiPr) → SnCl3⁻ + OiPr (X = Cl)", "ωB97M-V": -0.94, "PBE0-D3(BJ)": -1.03, "r²SCAN-D4": -1.06, "B2GP-PLYP-D3(BJ)": -0.9}], "agreement": {"margin": 0.05, "all methods": {"on_each_member's_sign": {"agree": 3, "disagree": 0}, "on_each_pair's_order": {"agree": 3, "disagree": 0}}, "PBE0-D3(BJ) against ωB97M-V": {"on_each_member's_sign": {"agree": 3, "disagree": 0}, "on_each_pair's_order": {"agree": 3, "disagree": 0}, "mean_difference": -0.1, "mean_absolute_difference_as_percent_of_the_mean_size": 6.8, "mean_absolute_difference_in_changes_between_members_as_percent_of_their_mean_size": 1.0}, "r²SCAN-D4 against ωB97M-V": {"on_each_member's_sign": {"agree": 3, "disagree": 0}, "on_each_pair's_order": {"agree": 3, "disagree": 0}, "mean_difference": -0.16, "mean_absolute_difference_as_percent_of_the_mean_size": 10.9, "mean_absolute_difference_in_changes_between_members_as_percent_of_their_mean_size": 2.0}, "B2GP-PLYP-D3(BJ) against ωB97M-V": {"on_each_member's_sign": {"agree": 3, "disagree": 0}, "on_each_pair's_order": {"agree": 3, "disagree": 0}, "mean_difference": 0.08, "mean_absolute_difference_as_percent_of_the_mean_size": 5.5, "mean_absolute_difference_in_changes_between_members_as_percent_of_their_mean_size": 3.4}}}]}